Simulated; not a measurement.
{"formula": "Pm2O3", "space_group": "Ia-3", "property": "band gap", "method": {"name": "HSE06, without phonons or spin–orbit coupling", "program": "our DFT code", "known_error": "In our tests on crystals other than halides to which it gave 4 to 6 eV, HSE06 missed 14 measured band gaps by 0.4 eV on average, nearly always too narrow, and 28 edges of absorption by as much, either way."}, "notes": ["HSE06's band edges were sought on its k-mesh, at points where the ground state's bands lie at or near their edges, and where its own levels pointed to a narrower gap. So a place that symmetry doesn't fix is usually taken from those bands, and is only rough.", "Real 4f levels can lie within the gap, and absorb light below it.", "Coordinates of k are in the reciprocal axes of the conventional cell.", "The remaining notes are on the crystal's structure and ground state.", "Pm is calculated as trivalent, with its 4f electrons held in the core, so their moment and levels are left out. Its PAW file is pslibrary's, regenerated with an added f projector that was set by agreement with VASP."], "structure": {"cell": {"a": 11.032}, "sites": [["Pm", "8a", 0, 0, 0], ["Pm", "24d", 0.2811, 0, 0.25], ["O", "48e", 0.1001, 0.1407, 0.6288]], "relaxed_in": "r²SCAN", "starting_structure": "a calculated one from the Materials Project"}, "values": {"band_gap_eV": 5.19, "gap_type": "indirect", "valence_top_at": "near k = (0.5, 0, 0)", "conduction_bottom_at": "Γ", "least_direct_gap_eV": 5.23, "least_direct_gap_at": "Γ"}, "ground_state": {"method": "r²SCAN", "program": "our DFT code", "energy_above_hull_meV_per_atom": 0, "band_gap_eV": 4.22, "magnetic_order_without_4f_moments": "none"}, "notes_on_the_results": {"notes": ["At their nearest, the two edges' k-points lie 0.28 Å⁻¹ apart."]}, "run_times": {"this_property": ["Our DFT code, HSE06 single point with band energies (40 atoms, 2×2×2 k-mesh, bands at 3 k-points): 3.7 min on 16 vCPUs (AMD EPYC)."]}}